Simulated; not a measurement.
{"step": "ZnI* + H* → Zn* + HI*", "face": "Mo(110)", "about": "Part of a network of reactions for the thermal atomic layer deposition of Mo on itself. The slab was cut from the crystal at rev-vdW-DF2's lattice (a = 3.149 Å), and is 6.7 Å thick, with its lowest 50% of atoms held. In rev-vdW-DF2's tests of this slab with Cl, CO and an adatom, a finer k-mesh than the energies' moved an energy of adsorption by up to 0.03 eV (1.5%), a wider cell (where the site was the same) by 0.02 eV (0.8%), and more held layers by 0.02 eV (0.9%), where the percentages are of those energies' mean size. ", "method": "Plane-wave PAW DFT in our DFT code. rev-vdW-DF2 made the structures and vibrations, from starts that learned potentials proposed, and r²SCAN+rVV10, optB88-vdW and RPBE are single points on those structures. optB88-vdW is close kin to rev-vdW-DF2, so their agreement shows little, and RPBE has no dispersion, so it binds large fragments too weakly. A star marks what is adsorbed. Each fragment is alone in its cell on a clean face, where a film that grows is crowded and rough. Energies are electronic, with no zero-point energy unless they say so. The slab is Mo64, with its lowest 32 atoms held, in a cell of 1.12 nm² by 25 Å, with a dipole correction. Its k-mesh is 2×2 shifted for structures and 3×3 for energies, which are extrapolated from a Gaussian smearing of 0.2 eV. Each energy had a search for lower electronic states. rev-vdW-DF2's also tested for a magnet, and the other methods have spin only where it found one. Reactants and products are each at their lowest found, and apart, from runs that aren't among those timed here.", "search": "The learned potential PET-MAD began 36 scans and 80 guesses with the bonds half made, and refined the lowest.", "known_errors": ["Against 9 binding energies of H, O and small molecules on Ru, Rh and Ir, derived from measurements, the mean absolute error was 0.33 eV (29% of the mean size) in rev-vdW-DF2, 0.49 (43%) in r²SCAN+rVV10, 0.33 (29%) in optB88-vdW and 0.29 (25%) in RPBE. In rev-vdW-DF2, all of them were too strong. RPBE's error is mostly that of NH₃ and two alkanes, which it binds too weakly or not at all. In rev-vdW-DF2, 7 differences between them of over 0.2 eV (0.61 on average) were 25% off, and 100% had the right sign. So rev-vdW-DF2 missed our pass mark (0.2 eV and 25%, with differences under 50% off and 85% right in sign). Trends between faces are barely tested. No measured case had a halogen, a precursor or a large ligand, or was on Mo or a compound.", "In all 26 whole reactions that were checked against tabulated enthalpies (of metal halides, carbonyls and RuO₄), all four methods put the way from the gaseous precursor to the film too far uphill, by a mean 1.6 to 1.9 eV a molecule (47% to 57% of the mean size). Their spread doesn't show this error, and how it's shared among the steps is unknown.", "A random 162 steps were searched again on PET-MAD alone, about three times as hard and from another seed. In rev-vdW-DF2 its top was over 0.1 eV lower (about 14% of a typical barrier) in 24, and that much higher in 11. Only 10 of the lower ones were converged saddles that lead to the products, and those were at most 0.5 eV lower.", "As a test of the program alone, VASP made r²SCAN+rVV10 single points on the same structures for 1099 steps of smaller fragments without spin. Its barriers differed from our DFT code's by a mean 0.004 eV (0.6% of their mean size), and by at most 0.03."], "outcome": "Its barrier is unknown, which doesn't show that the step is slow. The search with the potential found no path from these reactants to these products.", "reaction_energy_eV": {"rev-vdW-DF2": 2.19, "r²SCAN+rVV10": 2.38, "optB88-vdW": 2.18, "RPBE": 2.1, "range": "0.28 eV, 13% of their mean size (0.20 eV without RPBE)", "signs": "agree"}, "doubts": ["Some of these results are doubtful; see the notes after them."], "notes_on_the_results": {"doubts": ["ZnI* is 0.94 eV higher in rev-vdW-DF2 in the lowest pose found with no bond past the usual limit."]}, "run_times": ["a search for a fragment's poses with the learned potential PET-MAD (66 atoms): 70 s on 16 vCPUs (AMD EPYC).", "a search for a step's saddles with the learned potential PET-MAD (67 atoms): 519 s on 16 vCPUs (AMD EPYC)."]}